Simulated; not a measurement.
{"formula": "Nb3S4", "space_group": "P6_3/m", "property": "shifts of the vibrations at Γ with pressure", "method": {"name": "harmonic modes at Γ, from force constants by perturbation theory in r²SCAN, in cells with 2% less and more volume, with the shape and atoms relaxed", "program": "The DFT code, with our own scripts for the modes and their slopes", "known_error": "In our only test on a metal, Sb, the slope was nearly twice the measured one, while in 14 insulators without moments, half of 62 measured slopes, all under 10 cm⁻¹ per GPa, were met within 0.4."}, "notes": ["A Grüneisen parameter is −d ln ν/d ln V, and a slope is that times the frequency over the bulk modulus, both at zero pressure and 0 K.", "In our tests, two codes' Grüneisen parameters differed by up to 0.15 for lines above 170 cm⁻¹, and mostly by up to 0.4 for those from 90 to 150, and none under 90 was compared. For a line near 90 cm⁻¹ that pressure softens fast, they were −5.9 and −4.4.", "The k-points can move a metal's low modes far: in our tests a denser mesh raised one by half in one metal, and made a large imaginary one real in another."], "values": {"highest_mode_slope_cm-1_per_GPa": 3.1, "highest_mode_gruneisen_parameter": 0.69, "least_gruneisen_parameter_of_modes_from_50_cm-1": 0.52, "modes": [{"frequency_cm-1": 146, "symmetry": "E2g", "allowed_in": "Raman", "gruneisen_parameter": 1.5, "slope_cm-1_per_GPa": 2.4, "kinetic_energy_and_motion": "Nb 59%, S 41%"}, {"frequency_cm-1": 174, "symmetry": "Ag", "allowed_in": "Raman", "gruneisen_parameter": 1.47, "slope_cm-1_per_GPa": 2.8, "kinetic_energy_and_motion": "Nb 70%, S 30%"}, {"frequency_cm-1": 216, "symmetry": "Ag", "allowed_in": "Raman", "gruneisen_parameter": 1.1, "slope_cm-1_per_GPa": 2.6, "kinetic_energy_and_motion": "Nb 76%, S 24%"}, {"frequency_cm-1": 297, "symmetry": "Bu", "allowed_in": "neither Raman nor infrared", "gruneisen_parameter": 0.52, "slope_cm-1_per_GPa": 1.7, "kinetic_energy_and_motion": "S 90%"}, {"frequency_cm-1": 310, "symmetry": "Ag", "allowed_in": "Raman", "gruneisen_parameter": 1.03, "slope_cm-1_per_GPa": 3.5, "kinetic_energy_and_motion": "S 63%, Nb 37%"}, {"frequency_cm-1": 311, "symmetry": "E1g", "allowed_in": "Raman", "gruneisen_parameter": 1.07, "slope_cm-1_per_GPa": 3.6, "kinetic_energy_and_motion": "S 63%, Nb 37%"}, {"frequency_cm-1": 334, "symmetry": "E2g", "allowed_in": "Raman", "gruneisen_parameter": 1.12, "slope_cm-1_per_GPa": 4.1, "kinetic_energy_and_motion": "S 83%, Nb 17%; stretches Nb–S"}, {"frequency_cm-1": 366, "symmetry": "Ag", "allowed_in": "Raman", "gruneisen_parameter": 0.97, "slope_cm-1_per_GPa": 3.9, "kinetic_energy_and_motion": "S 83%, Nb 17%; stretches Nb–S"}, {"frequency_cm-1": 379, "symmetry": "E2g", "allowed_in": "Raman", "gruneisen_parameter": 1.23, "slope_cm-1_per_GPa": 5.1, "kinetic_energy_and_motion": "S 84%, Nb 16%; stretches Nb–S"}, {"frequency_cm-1": 408, "symmetry": "Bu", "allowed_in": "neither Raman nor infrared", "gruneisen_parameter": 0.69, "slope_cm-1_per_GPa": 3.1, "kinetic_energy_and_motion": "S 75%, Nb 25%; stretches Nb–S"}], "other_modes_as_cm-1_and_gruneisen_parameter": [[88, 0.8], [119, 1.8], [132, 2.6], [153, 1.7], [162, 1.0], [179, 2.39], [188, 1.95], [286, 0.89], [292, 1.16], [306, 0.82], [307, 2.39], [309, 1.53], [310, 0.89], [320, 1.6], [328, 1.3], [405, 0.54]], "bulk_modulus_GPa": 91, "percent_change_of_axes_for_1_percent_of_volume": {"a": 0.44, "c": 0.12}}, "structure": {"cell": {"a": 9.648, "c": 3.385}, "sites": [["Nb", "6h", 0.4852, 0.1117, 0.25], ["S", "2c", "1/3", "2/3", 0.25], ["S", "6h", 0.3461, 0.2882, 0.25]], "relaxed_in": "r²SCAN", "starting_structure": "a calculated one from the Materials Project"}, "ground_state": {"method": "r²SCAN", "program": "dft", "energy_above_hull_meV_per_atom": 0, "magnetic_order": "none"}, "notes_on_the_results": {"notes": ["A separate calculation of its harmonic spectrum, by frozen waves, found no imaginary mode at its own wavevectors."]}, "run_times": {"this_property": ["r²SCAN relaxation in a fixed cell, 7 runs (14 atoms, 375 k-points): from 10 s (2 steps) to 48 s (4 steps) on 16 vCPUs (AMD EPYC), summing to 2.1 min.", "r²SCAN DFPT Γ-point phonons with their ground state, 3 runs (14 atoms, 375 k-points): 10 to 13 min each on 16 vCPUs (AMD EPYC), summing to 35 min.", "Together these used 9.9 vCPU-hours."]}}